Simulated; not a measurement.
{"material": "amorphous SiO₂/largely crystalline HfO₂ with an oxide layer of 75% Eu and 25% Pr", "family": "dipole layers between amorphous silica and largely crystalline hafnia", "design": {"dopant": "Eu", "codopant": "Pr", "share": 25}, "added_cations_1e14_per_cm2": {"Eu": 5.44, "Pr": 1.81}, "method": "Learned potentials made this structure. NEP89 quenched the two films, and PET-MAD relaxed them, and then, with every mass set to 25 u, melted the middle of the stack at 5000 K, held it at 3200 K for 4.5 ps, cooled it to 1400 K in 9 ps and then to 100 K, and relaxed it. r²SCAN in VASP at 420 eV (PAW, Γ point, dipole correction) then relaxed it for up to 12 steps, towards 0.12 eV/Å. Atoms tagged 0 stayed where the potentials put them, and those tagged 2 moved as one body. A threshold shift is the vacuum step of a blank, which is the same stack with a layer of HfO₂, less this stack's. The learned potential is poor for open 4f shells, so it melted Y in place of Eu, and only the DFT relaxation tells the two apart. There Eu is trivalent, with its 4f electrons held in the core, so their levels are left out of the gap. The learned potential is poor for open 4f shells, so it melted La in place of Pr, and only the DFT relaxation tells the two apart. There Pr is trivalent, with its 4f electrons held in the core, so their levels are left out of the gap. Our DFT code has no PAW file of Eu, Gd or Yb with 4f in the core, so VASP calculated these cells. The undoped ones are our DFT code's.", "check_against_measurements": "This method missed its check: for six elements, differences between mean shifts were 0.32 V off, where 0.25 was allowed and predicting no change gives 0.44. That supports a large change's direction, and not its size. The other quantities are unchecked. No measured shift was compared for Eu. No measured shift was compared for Pr.", "limits": "There is no silicon channel, gate metal or fixed charge, and the layer was put at the interface by hand. The potentials have no explicit long-range electrostatics. PET-MAD's energies favour large dipoles more than r²SCAN's do, so it probably exaggerates differences between layers. The slab's free faces can set its gap. The melt's height is fixed by an assumed volume for each oxide, which the added thickness mostly repeats.", "note": "This is one small glass. Its step scatters from glass to glass by 0.6 to 1.2 V, depending on the layer, so only the mean of many is a prediction. A state's shares are of its weight inside VASP's PAW spheres, and another division would give other shares.", "caution": "Some of these results are doubtful; see the notes after them.", "zero_of_the_shifts": "The blank only adds HfO₂ to HfO₂, which should shift nothing, yet its vacuum step lies 0.26 ± 0.05 V from that of the stack with no layer, for an unknown cause. So the zero of these shifts is unsure by about that much, and those from the blank were mostly more negative than the measured ones.", "threshold_shift_of_all_cells_V": {"mean": -0.383, "standard_error": 0.066, "cells": 128, "mean_from_the_stack_with_no_layer": -0.118}, "r2SCAN": {"vacuum_step_hafnia_less_silica_eV": -0.776, "slab_gap_eV": 4.364, "highest_filled_state_shares": {"O": 0.94, "Si": 0.0, "Hf": 0.06, "Eu": 0.0, "Pr": 0.0}, "lowest_empty_state_shares": {"O": 0.24, "Si": 0.02, "Hf": 0.24, "Eu": 0.41, "Pr": 0.09}, "threshold_shift_V": -0.454, "largest_force_left_eV_per_angstrom": 0.179, "dopants": {"Eu": {"effective_coordination_number": 5.09, "oxygen_bond_angstrom": 2.282, "share_of_its_oxygens_on_Si": 0.28, "share_of_its_oxygens_on_Hf": 0.64}, "Pr": {"effective_coordination_number": 5.08, "oxygen_bond_angstrom": 2.371, "share_of_its_oxygens_on_Si": 0.18, "share_of_its_oxygens_on_Hf": 0.64}}, "Si_O_Si_bridges": 44, "oxygens_on_one_Si": 8, "O_O_bonds": 0}, "structure_from_the_learned_potentials": {"cell_angstrom": [10.5, 10.5, 29.0], "elements": "O Si O O Si Si O O O O O Si O Si O Si O O Si O O O O Si Si O Si O Si O Si O O O Si Si O O Si O O O Si O Si O Si Si Si O O O Si Si O O O Si O O O O O O O Si O O O O O O O O O Hf Hf O O O O O O O O Hf O O O O O O O Hf O O O O O O Hf Hf O O O O Hf O Hf Hf O O O Hf Hf O O O O Hf O O O Hf O Hf O O O Hf Hf Hf O Hf O Hf O Hf Hf Hf Hf O O Hf O Eu O Eu O Eu O O Eu O Pr O O O O Eu Eu Pr O O", "tags": "10000011001001100010110110111100101010111001000100110000111000100000101021221112222212211222121221111221111112211112122111212222222222111122111111111111111111111111", "positions_angstrom": [[8.263, 9.406, 9.478], [5.124, 1.172, 6.059], [5.323, 3.706, 8.397], [8.865, 1.651, 5.762], [7.66, 2.62, 6.28], [10.136, 1.412, 6.732], [8.576, 0.634, 12.758], [3.885, 0.242, 10.21], [8.237, 4.099, 6.028], [4.528, 6.225, 8.403], [0.137, 8.259, 12.134], [8.641, 9.618, 7.888], [7.549, 8.554, 5.037], [4.623, 1.426, 10.957], [3.566, 2.577, 11.198], [0.167, 6.698, 8.423], [8.772, 8.165, 7.186], [3.753, 8.69, 8.864], [2.857, 9.962, 9.255], [9.89, 0.076, 7.61], [9.301, 3.936, 10.076], [3.536, 2.747, 13.904], [0.75, 8.021, 7.626], [9.801, 7.071, 11.4], [1.245, 9.438, 11.849], [2.434, 0.303, 7.922], [7.306, 8.556, 10.512], [7.712, 4.189, 12.296], [2.51, 3.772, 10.884], [3.302, 4.65, 9.802], [5.025, 7.752, 8.447], [9.002, 6.321, 5.218], [5.971, 1.823, 10.141], [10.246, 2.674, 7.76], [9.805, 1.304, 11.951], [6.013, 2.256, 8.593], [0.636, 0.381, 12.344], [3.163, 4.462, 6.999], [10.274, 2.767, 9.468], [2.319, 4.626, 12.246], [6.453, 9.18, 11.741], [3.552, 1.296, 5.678], [1.809, 5.321, 6.697], [2.492, 9.148, 12.854], [9.44, 5.14, 6.246], [1.423, 5.681, 8.25], [2.34, 0.419, 6.313], [9.186, 4.159, 11.721], [8.935, 7.883, 5.578], [7.305, 10.165, 7.164], [1.649, 9.513, 10.259], [6.059, 2.01, 14.496], [4.047, 4.688, 8.391], [1.264, 8.144, 6.077], [5.156, 1.198, 7.696], [0.493, 4.634, 5.977], [6.143, 7.826, 9.618], [4.603, 1.601, 13.882], [9.799, 1.401, 10.281], [9.471, 5.82, 7.724], [0.996, 1.225, 5.907], [10.416, 8.448, 5.174], [9.923, 5.604, 12.058], [2.024, 6.709, 5.831], [6.22, 2.295, 5.568], [6.49, 9.203, 6.116], [7.465, 2.416, 7.885], [5.609, 8.139, 6.971], [10.402, 7.078, 9.915], [2.268, 9.375, 5.79], [1.264, 3.12, 10.05], [5.518, 10.246, 5.381], [4.463, 5.057, 23.913], [8.023, 3.1, 19.582], [6.948, 10.305, 22.146], [8.422, 3.306, 23.532], [9.981, 6.802, 19.701], [5.82, 8.569, 20.191], [10.366, 2.833, 17.788], [1.698, 3.302, 22.147], [4.465, 8.554, 23.91], [6.945, 3.307, 22.15], [9.67, 3.314, 21.945], [4.466, 1.556, 23.91], [2.258, 4.578, 15.899], [5.833, 5.057, 22.44], [4.423, 10.308, 21.953], [8.221, 0.464, 18.541], [7.312, 10.339, 15.928], [1.698, 6.802, 22.149], [2.023, 1.55, 23.96], [9.718, 1.558, 23.899], [8.722, 8.391, 19.275], [0.584, 5.053, 22.432], [0.335, 10.349, 18.188], [7.277, 8.557, 23.961], [2.022, 5.05, 23.962], [0.53, 8.676, 20.303], [0.172, 1.591, 20.234], [5.567, 1.433, 20.32], [3.615, 3.966, 17.33], [0.587, 8.552, 22.429], [4.419, 6.808, 21.954], [5.65, 5.172, 20.201], [5.315, 10.222, 18.05], [3.631, 5.985, 17.88], [9.937, 3.453, 19.667], [3.369, 1.941, 16.792], [1.746, 8.919, 18.62], [0.588, 1.552, 22.429], [7.278, 1.555, 23.96], [4.87, 4.626, 15.616], [2.242, 8.663, 16.626], [9.594, 10.294, 19.773], [6.148, 3.257, 19.754], [2.023, 8.554, 23.96], [0.975, 0.984, 15.953], [6.947, 6.805, 22.15], [1.7, 10.303, 22.144], [3.297, 4.754, 14.056], [9.049, 5.428, 18.622], [2.336, 3.35, 18.693], [9.716, 5.058, 23.906], [1.656, 1.647, 17.894], [9.718, 8.554, 23.901], [8.424, 6.804, 23.533], [4.418, 3.311, 21.955], [9.67, 6.807, 21.945], [7.276, 5.055, 23.963], [3.168, 3.302, 23.539], [8.424, 10.304, 23.53], [5.835, 1.555, 22.438], [9.673, 10.306, 21.945], [3.17, 10.302, 23.536], [5.863, 7.281, 17.651], [5.396, 6.66, 15.75], [2.727, 0.28, 19.048], [4.827, 6.887, 19.405], [3.17, 6.802, 23.539], [5.836, 8.556, 22.438], [4.488, 10.195, 19.846], [4.982, 5.56, 13.224], [0.408, 5.077, 20.375], [1.872, 6.57, 16.437], [8.237, 7.458, 11.272], [5.455, 1.282, 16.651], [5.495, 3.17, 17.91], [9.048, 5.196, 16.476], [3.294, 6.767, 14.873], [6.874, 10.212, 13.713], [10.002, 2.877, 12.401], [0.131, 6.373, 15.689], [2.228, 10.086, 14.983], [8.358, 3.364, 15.577], [9.19, 1.38, 16.354], [5.686, 8.202, 14.416], [5.066, 0.942, 12.449], [3.398, 8.324, 19.589], [4.287, 0.284, 14.785], [6.78, 4.157, 14.191], [7.162, 9.122, 17.912], [4.552, 7.699, 12.573], [0.948, 7.045, 18.3], [7.234, 5.981, 15.46]]}, "structure_after_r2SCAN": {"cell_angstrom": [10.5, 10.5, 29.0], "elements": "O Si O O Si Si O O O O O Si O Si O Si O O Si O O O O Si Si O Si O Si O Si O O O Si Si O O Si O O O Si O Si O Si Si Si O O O Si Si O O O Si O O O O O O O Si O O O O O O O O O Hf Hf O O O O O O O O Hf O O O O O O O Hf O O O O O O Hf Hf O O O O Hf O Hf Hf O O O Hf Hf O O O O Hf O O O Hf O Hf O O O Hf Hf Hf O Hf O Hf O Hf Hf Hf Hf O O Hf O Eu O Eu O Eu O O Eu O Pr O O O O Eu Eu Pr O O", "tags": "10000011001001100010110110111100101010111001000100110000111000100000101021221112222212211222121221111221111112211112122111212222222222111122111111111111111111111111", "positions_angstrom": [[8.289, 9.424, 9.474], [5.124, 1.172, 6.059], [5.323, 3.706, 8.397], [8.865, 1.651, 5.762], [7.66, 2.62, 6.28], [10.136, 1.412, 6.732], [8.668, 0.75, 12.728], [3.83, 0.272, 10.184], [8.237, 4.099, 6.028], [4.528, 6.225, 8.403], [0.126, 8.392, 12.081], [8.641, 9.618, 7.888], [7.549, 8.554, 5.037], [4.612, 1.432, 10.912], [3.654, 2.664, 11.144], [0.167, 6.698, 8.423], [8.772, 8.165, 7.186], [3.753, 8.69, 8.864], [2.843, 9.958, 9.228], [9.89, 0.076, 7.61], [9.533, 4.09, 10.013], [3.521, 2.941, 13.805], [0.75, 8.021, 7.626], [9.805, 7.166, 11.397], [1.243, 9.535, 11.751], [2.434, 0.303, 7.922], [7.301, 8.588, 10.485], [7.787, 4.297, 12.05], [2.515, 3.778, 10.845], [3.259, 4.686, 9.764], [5.025, 7.752, 8.447], [9.002, 6.321, 5.218], [5.99, 1.78, 10.128], [10.246, 2.674, 7.76], [9.856, 1.424, 11.911], [6.013, 2.256, 8.593], [0.717, 0.511, 12.28], [3.163, 4.462, 6.999], [10.345, 2.801, 9.431], [2.219, 4.641, 12.166], [6.425, 9.289, 11.636], [3.552, 1.296, 5.678], [1.809, 5.321, 6.697], [2.552, 9.282, 12.663], [9.44, 5.14, 6.246], [1.423, 5.681, 8.25], [2.34, 0.419, 6.313], [9.308, 4.283, 11.64], [8.935, 7.883, 5.578], [7.305, 10.165, 7.164], [1.572, 9.554, 10.153], [6.142, 2.369, 14.114], [4.047, 4.688, 8.391], [1.264, 8.144, 6.077], [5.156, 1.198, 7.696], [0.493, 4.634, 5.977], [6.176, 7.828, 9.575], [4.658, 1.861, 13.767], [9.761, 1.492, 10.256], [9.471, 5.82, 7.724], [0.996, 1.225, 5.907], [10.416, 8.448, 5.174], [9.985, 5.723, 12.098], [2.024, 6.709, 5.831], [6.22, 2.295, 5.568], [6.49, 9.203, 6.116], [7.465, 2.416, 7.885], [5.609, 8.139, 6.971], [10.378, 7.103, 9.902], [2.268, 9.375, 5.79], [1.37, 2.984, 9.982], [5.518, 10.246, 5.381], [4.699, 5.702, 23.536], [8.289, 3.734, 19.207], [7.183, 10.951, 21.769], [8.658, 3.952, 23.156], [10.181, 7.414, 19.381], [5.984, 9.205, 19.856], [10.426, 3.442, 17.378], [1.934, 3.948, 21.77], [4.701, 9.2, 23.533], [7.18, 3.953, 21.773], [9.906, 3.96, 21.568], [4.702, 2.201, 23.534], [2.254, 5.049, 15.755], [6.068, 5.702, 22.063], [4.659, 10.954, 21.576], [8.414, 1.077, 18.237], [7.546, 10.772, 15.711], [1.934, 7.448, 21.772], [2.259, 2.196, 23.584], [9.953, 2.204, 23.522], [8.925, 9.02, 19.075], [0.82, 5.699, 22.055], [0.479, 10.897, 17.807], [7.513, 9.203, 23.584], [2.258, 5.696, 23.585], [0.772, 9.291, 19.936], [0.42, 2.193, 19.829], [5.785, 2.073, 19.961], [3.653, 4.526, 17.198], [0.823, 9.198, 22.053], [4.655, 7.454, 21.578], [5.902, 5.821, 19.922], [5.513, 10.916, 17.75], [3.866, 6.582, 17.505], [10.227, 4.075, 19.293], [3.574, 2.564, 16.695], [1.926, 9.484, 18.235], [0.824, 2.198, 22.052], [7.514, 2.201, 23.583], [4.846, 4.948, 15.393], [2.294, 9.146, 16.237], [9.795, 10.897, 19.437], [6.432, 3.912, 19.502], [2.259, 9.2, 23.584], [1.169, 1.597, 15.667], [7.182, 7.451, 21.774], [1.936, 10.949, 21.767], [3.278, 4.984, 13.912], [9.238, 6.044, 18.345], [2.244, 3.968, 18.456], [9.952, 5.704, 23.529], [1.77, 2.21, 17.59], [9.954, 9.2, 23.524], [8.659, 7.45, 23.157], [4.654, 3.957, 21.578], [9.906, 7.452, 21.568], [7.512, 5.701, 23.586], [3.404, 3.947, 23.162], [8.66, 10.95, 23.154], [6.071, 2.201, 22.062], [9.909, 10.952, 21.568], [3.406, 10.948, 23.16], [6.068, 7.765, 17.484], [5.414, 6.98, 15.733], [2.859, 0.837, 18.691], [4.995, 7.498, 19.174], [3.406, 7.448, 23.162], [6.072, 9.202, 22.062], [4.64, 10.836, 19.482], [4.885, 5.678, 12.882], [0.64, 5.724, 20.028], [1.865, 7.066, 16.079], [8.232, 7.52, 11.292], [5.851, 2.113, 16.452], [5.59, 3.972, 17.761], [9.133, 5.443, 16.275], [3.333, 7.064, 14.543], [6.856, 10.402, 13.641], [10.081, 2.996, 12.359], [0.122, 6.84, 15.387], [2.33, 10.624, 14.633], [8.059, 3.559, 15.582], [9.358, 1.752, 16.104], [5.71, 8.448, 14.372], [4.946, 0.939, 12.418], [3.594, 8.946, 19.182], [4.471, 0.652, 14.838], [6.741, 4.558, 13.908], [7.308, 9.638, 17.67], [4.528, 7.9, 12.519], [1.122, 7.608, 17.958], [7.219, 6.282, 15.337]]}, "notes_on_the_results": {"known_limit": "Where our DFT code holds a lanthanide's 4f shell in the core, it uses pslibrary's PAW files with an added f projector. That projector was set by agreement with VASP, so a repeat in VASP isn't wholly independent. "}, "run_times": ["melt and quench of 2 cells with the learned potential PET-MAD, 64 runs (164 atoms): 2,054 to 5,279 s each on 4 vCPUs (AMD EPYC, Intel Xeon).", "r²SCAN relaxation in VASP, 128 runs (164 atoms): 1,186 to 5,922 s each on 16 vCPUs (AMD EPYC, Intel Xeon).", "HSE06 single point in VASP, 4 runs (164 atoms): 1,214 to 2,394 s each on 16 vCPUs (AMD EPYC)."]}